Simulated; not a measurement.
{"series": "H as an interstitial at the interfaces of NiSi (MnP type)", "what_changes": "the other material or the faces that meet", "about": "These values are gathered from the members' own records, and the series may have further members that aren't given here. A pair of members is compared in the methods that have both. The methods disagree on it if two put it in opposite orders, each by more than any stated margin, and it's otherwise too close to tell if one is within that margin. Signs are counted likewise. A percentage is null where the mean size is within the margin. Agreement between methods doesn't show that they're right.", "quantities": [{"quantity": "segregation energy, in eV: the guest's lowest form at the interface less its lowest in the bulk, so negative where it's bound", "methods_and_checks": [{"for": ["coincidence interface of Pnma NiSi(010) with two sheets of graphene"], "about": "r²SCAN+rVV10 relaxations, from a learned potential's search, with the other methods as single points on those structures, scaled to their own lattices. They're at 0 K, with one guest in a small periodic cell. A guest is kept to its named sort of site, in the bulk too, though it may prefer another. In our tests on 6 cases at interfaces, twice the area moved the lowest segregation energy by 0.04 eV on average (8% of the mean size, and at most 0.11 eV), and the change in the work of separation by 0.07 eV on average (8% of the mean size, and at most 0.18 eV). Harder searches on other potentials found a form over 0.05 eV lower, in the bulk or at the interface, in none of 20 random cases, and on the faces in 4 of 20. None of those tests had a compound wire or SiO2. An added guest in a conducting compound has many forms. Too few measurements could be compared to pass or fail our segregation energies at interfaces. Against the only one, a loosely measured enthalpy at Al's interface with Al₂O₃, r²SCAN bound the guest too weakly, by 57% of the measured size."}, {"for": ["coincidence interface of Pnma NiSi(010) with Ta-terminated WC-type TaN(0001)"], "about": "r²SCAN relaxations, from a learned potential's search, with the other methods as single points on those structures, scaled to their own lattices. They're at 0 K, with one guest in a small periodic cell. A guest is kept to its named sort of site, in the bulk too, though it may prefer another. In our tests on 6 cases at interfaces, twice the area moved the lowest segregation energy by 0.04 eV on average (8% of the mean size, and at most 0.11 eV), and the change in the work of separation by 0.07 eV on average (8% of the mean size, and at most 0.18 eV). Harder searches on other potentials found a form over 0.05 eV lower, in the bulk or at the interface, in none of 20 random cases, and on the faces in 4 of 20. None of those tests had a compound wire or SiO2. An added guest in a conducting compound has many forms. Too few measurements could be compared to pass or fail our segregation energies at interfaces. Against the only one, a loosely measured enthalpy at Al's interface with Al₂O₃, r²SCAN bound the guest too weakly, by 57% of the measured size."}], "members": [{"member": "coincidence interface of Pnma NiSi(010) with two sheets of graphene", "r²SCAN+rVV10": -1.59, "rev-vdW-DF2": -1.47, "RPBE+D4": -1.42}, {"member": "coincidence interface of Pnma NiSi(010) with Ta-terminated WC-type TaN(0001)", "r²SCAN": -1.28, "PBEsol": -1.21, "RPBE": -1.19}]}, {"quantity": "change in the ideal work of separation, in eV for each guest, when the interface is parted into two free faces, with the guest on the face of the wire", "methods_and_checks": [{"for": ["coincidence interface of Pnma NiSi(010) with two sheets of graphene"], "about": "r²SCAN+rVV10 relaxations, from a learned potential's search, with the other methods as single points on those structures, scaled to their own lattices. They're at 0 K, with one guest in a small periodic cell. A guest is kept to its named sort of site, in the bulk too, though it may prefer another. In our tests on 6 cases at interfaces, twice the area moved the lowest segregation energy by 0.04 eV on average (8% of the mean size, and at most 0.11 eV), and the change in the work of separation by 0.07 eV on average (8% of the mean size, and at most 0.18 eV). Harder searches on other potentials found a form over 0.05 eV lower, in the bulk or at the interface, in none of 20 random cases, and on the faces in 4 of 20. None of those tests had a compound wire or SiO2. An added guest in a conducting compound has many forms. This sort missed its lab check, of the sign of a guest's effect on adhesion. With the guest in the lowest form that counted on either face, r²SCAN (in some cases r²SCAN+rVV10) had the right sign in 12 of 13 cases where it lowers a measured adhesion, and in 6 of 11 where it raises one (3 of 11 before we found values on oxides' faces unsound, and stopped counting them). With the guest kept on the wire's face those were 9 of 13 and 9 of 11. Most of the measurements are loose, and a bare face can be far more reactive than a real one."}, {"for": ["coincidence interface of Pnma NiSi(010) with Ta-terminated WC-type TaN(0001)"], "about": "r²SCAN relaxations, from a learned potential's search, with the other methods as single points on those structures, scaled to their own lattices. They're at 0 K, with one guest in a small periodic cell. A guest is kept to its named sort of site, in the bulk too, though it may prefer another. In our tests on 6 cases at interfaces, twice the area moved the lowest segregation energy by 0.04 eV on average (8% of the mean size, and at most 0.11 eV), and the change in the work of separation by 0.07 eV on average (8% of the mean size, and at most 0.18 eV). Harder searches on other potentials found a form over 0.05 eV lower, in the bulk or at the interface, in none of 20 random cases, and on the faces in 4 of 20. None of those tests had a compound wire or SiO2. An added guest in a conducting compound has many forms. This sort missed its lab check, of the sign of a guest's effect on adhesion. With the guest in the lowest form that counted on either face, r²SCAN (in some cases r²SCAN+rVV10) had the right sign in 12 of 13 cases where it lowers a measured adhesion, and in 6 of 11 where it raises one (3 of 11 before we found values on oxides' faces unsound, and stopped counting them). With the guest kept on the wire's face those were 9 of 13 and 9 of 11. Most of the measurements are loose, and a bare face can be far more reactive than a real one."}], "members": [{"member": "coincidence interface of Pnma NiSi(010) with two sheets of graphene", "r²SCAN+rVV10": -0.06, "rev-vdW-DF2": -0.05, "RPBE+D4": -0.08}, {"member": "coincidence interface of Pnma NiSi(010) with Ta-terminated WC-type TaN(0001)", "note": "In r²SCAN, on the faces, the cell without the guest is magnetic, which may be an artefact. The clean NiSi parts more easily within itself, so this isn't where the joint would break, and its own atoms may also gain by staying on the other face.", "r²SCAN": -0.21, "PBEsol": -0.14, "RPBE": -0.13}]}, {"quantity": "change in the ideal work of separation, in eV for each guest, when the interface is parted into two free faces, with the guest on the face of the other material", "methods_and_checks": [{"for": ["coincidence interface of Pnma NiSi(010) with two sheets of graphene"], "about": "r²SCAN+rVV10 relaxations, from a learned potential's search, with the other methods as single points on those structures, scaled to their own lattices. They're at 0 K, with one guest in a small periodic cell. A guest is kept to its named sort of site, in the bulk too, though it may prefer another. In our tests on 6 cases at interfaces, twice the area moved the lowest segregation energy by 0.04 eV on average (8% of the mean size, and at most 0.11 eV), and the change in the work of separation by 0.07 eV on average (8% of the mean size, and at most 0.18 eV). Harder searches on other potentials found a form over 0.05 eV lower, in the bulk or at the interface, in none of 20 random cases, and on the faces in 4 of 20. None of those tests had a compound wire or SiO2. An added guest in a conducting compound has many forms. This sort missed its lab check, of the sign of a guest's effect on adhesion. With the guest in the lowest form that counted on either face, r²SCAN (in some cases r²SCAN+rVV10) had the right sign in 12 of 13 cases where it lowers a measured adhesion, and in 6 of 11 where it raises one (3 of 11 before we found values on oxides' faces unsound, and stopped counting them). With the guest kept on the wire's face those were 9 of 13 and 9 of 11. Most of the measurements are loose, and a bare face can be far more reactive than a real one."}, {"for": ["coincidence interface of Pnma NiSi(010) with Ta-terminated WC-type TaN(0001)"], "about": "r²SCAN relaxations, from a learned potential's search, with the other methods as single points on those structures, scaled to their own lattices. They're at 0 K, with one guest in a small periodic cell. A guest is kept to its named sort of site, in the bulk too, though it may prefer another. In our tests on 6 cases at interfaces, twice the area moved the lowest segregation energy by 0.04 eV on average (8% of the mean size, and at most 0.11 eV), and the change in the work of separation by 0.07 eV on average (8% of the mean size, and at most 0.18 eV). Harder searches on other potentials found a form over 0.05 eV lower, in the bulk or at the interface, in none of 20 random cases, and on the faces in 4 of 20. None of those tests had a compound wire or SiO2. An added guest in a conducting compound has many forms. This sort missed its lab check, of the sign of a guest's effect on adhesion. With the guest in the lowest form that counted on either face, r²SCAN (in some cases r²SCAN+rVV10) had the right sign in 12 of 13 cases where it lowers a measured adhesion, and in 6 of 11 where it raises one (3 of 11 before we found values on oxides' faces unsound, and stopped counting them). With the guest kept on the wire's face those were 9 of 13 and 9 of 11. Most of the measurements are loose, and a bare face can be far more reactive than a real one."}], "members": [{"member": "coincidence interface of Pnma NiSi(010) with two sheets of graphene", "r²SCAN+rVV10": 1.94, "rev-vdW-DF2": 1.84, "RPBE+D4": 1.93}, {"member": "coincidence interface of Pnma NiSi(010) with Ta-terminated WC-type TaN(0001)", "note": "In r²SCAN, on the faces, the cell without the guest is magnetic, which may be an artefact. The clean NiSi parts more easily within itself, so this isn't where the joint would break, and its own atoms may also gain by staying on the other face.", "r²SCAN": -1.22, "PBEsol": -1.11, "RPBE": -1.14}]}]}